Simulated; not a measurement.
{"material": "amorphous Zr₈₃Hf₁₀Al₇ oxide", "family": "amorphous high-κ oxides", "design": {"base": "Zr", "second": "Hf", "second_percent": 10, "third": "Al", "third_percent": 7, "fourth": null, "fourth_percent": 0, "nitrogen": 0}, "nominal_atomic_percent": {"Al": 2.36, "Hf": 3.37, "O": 66.27, "Zr": 27.99}, "method": "One cell of this glass, which learned potentials quenched from the melt and DFT then relaxed. One cell's values scatter about the glass's. Springs kept the hot anions from pairing. So fast a quench leaves more disorder than a real glass has, and the composition may really crystallise or unmix. VASP then calculated the cells in r²SCAN+rVV10 at one k-point, without spin. A learned potential proposes how the ions follow a strain or a field, and directions in which it slides are pinned. That can leave one cell's modulus a fifth too high. The moduli are Voigt's averages, an upper bound. Neighbours are counted within 1.32 times the cation's usual distance to its three nearest anions, and their means are over the cations. The mean bond length averages each kind of bond's median. The formation energy is from the elements' crystals and molecules, with no correction. The electrons' responses are plain r²SCAN's. The spectrum is of independent electrons on a finer mesh, with the empty bands raised by HSE06's shift. Tauc's line is fitted where α is 30,000 to 200,000 per cm, and no gap is given where it ends well below the cells' lowest transitions. The index is at 633 nm, from ε∞ in a finite field, with that spectrum's dispersion.", "check_against_measurements": {"summary": "Against measurements on dense films and bulk glasses of oxides and oxynitrides, this method's mean error, and its root-mean-square error in a change, were: density 1% low and 5% (45 cases); Young's modulus 18% low and 21% (29 cases); index 1% high and 3% (34 cases); dielectric constant κ 3% low and 37% (76 cases); Tauc gap 13% low and 23% (31 cases, and 1 with no value). Over amorphous materials of all sorts, they were 1% high and 2% for 50 bond lengths, and 1% high and 13% for 53 coordination numbers. No formation energy or thermal conductivity was compared.", "properties": {"density": {"bar": "met", "least_change_taken_as_resolved": "12%"}, "Young's modulus": {"bar": "missed, with an error in a change of 21% (23% among films), against a bar of 11% and 64% for predicting no change", "least_change_taken_as_resolved": "26%"}, "refractive index": {"bar": "missed, with an error in a change of 4.1% among films, against a bar of 3.5% and 19% for predicting no change", "least_change_taken_as_resolved": "7%"}, "dielectric constant κ": {"bar": "missed, with an error in a change of 37% (45% among films), against a bar of 15% and 90% for predicting no change", "least_change_taken_as_resolved": "57%"}, "Tauc gap": {"bar": "missed, with an error in a change of 23%, against a bar of 9% and 39% for predicting no change", "least_change_taken_as_resolved": "26%"}, "mean bond length": {"bar": "missed, with an error in a change of 2.7% among films, against a bar of 2% and 22% for predicting no change", "least_change_taken_as_resolved": "4%"}, "mean coordination number": {"bar": "missed, with an error in a change of 13% (15% among films), against a bar of 10% and 69% for predicting no change", "least_change_taken_as_resolved": "17%"}}}, "known_limit": "In the comparison with measurements, five of nine films with much La or Zr had a calculated κ of 1.6 to 1.8 times the measured one, though two of LaLuO₃ had a third too little. So a rise in κ that comes from adding either may not be real.", "atoms_in_the_cell": {"Al": 2, "Hf": 4, "O": 67, "Zr": 28}, "density_g_per_cm3": 5.995, "youngs_modulus_gpa": 155.025, "mean_coordination": 6.471, "mean_bond_length_angstrom": 2.112, "formation_energy_ev_per_atom": -3.645, "static_dielectric_constant": 23.667, "refractive_index": 2.192, "tauc_gap_ev": 5.078, "bulk_modulus_gpa": 148.06, "shear_modulus_gpa": 58.478, "electronic_dielectric_constant": 4.642, "hse06_gap_between_levels_at_gamma_ev": 4.944, "failures": [], "structure_from_the_learned_potential": {"cubic_cell_side_angstrom": 10.688, "positions_angstrom": {"Al": [[3.402, 7.0, 0.489], [8.479, 7.19, 5.948]], "Hf": [[5.01, 8.277, 5.61], [1.493, 0.228, 2.543], [4.96, 5.919, 8.573], [2.858, 3.319, 7.127]], "O": [[2.772, 10.024, 1.351], [6.298, 9.303, 7.062], [0.255, 4.237, 0.678], [3.924, 1.564, 6.684], [1.587, 2.283, 2.242], [4.265, 7.458, 7.404], [10.092, 4.246, 8.761], [9.155, 0.733, 7.025], [10.594, 0.409, 1.234], [8.118, 2.808, 8.224], [9.027, 6.931, 9.048], [1.06, 4.194, 3.815], [6.239, 9.084, 0.275], [3.813, 6.664, 4.786], [6.34, 7.399, 9.062], [7.542, 5.181, 10.463], [10.501, 0.85, 3.81], [9.133, 2.57, 0.283], [4.647, 5.876, 10.644], [4.497, 3.04, 8.544], [4.869, 0.634, 0.335], [2.443, 0.645, 4.356], [5.448, 2.83, 3.479], [2.942, 5.377, 8.608], [8.928, 5.607, 6.541], [9.929, 3.158, 5.53], [1.33, 1.67, 6.528], [5.589, 8.558, 3.465], [4.059, 4.95, 6.595], [9.131, 4.477, 3.276], [8.813, 8.716, 1.856], [8.113, 9.669, 4.202], [9.12, 6.924, 4.309], [8.681, 9.475, 9.581], [2.512, 3.61, 0.225], [7.791, 1.592, 3.315], [2.52, 8.616, 5.756], [0.85, 9.003, 3.029], [0.911, 6.882, 8.216], [6.5, 1.226, 5.823], [1.027, 6.407, 2.697], [2.145, 1.02, 10.237], [7.211, 3.616, 1.91], [6.797, 6.834, 1.596], [6.556, 0.703, 8.749], [3.805, 8.444, 10.221], [9.107, 8.607, 6.747], [10.329, 1.22, 9.222], [4.424, 10.139, 5.436], [3.841, 4.912, 2.555], [6.329, 5.343, 3.59], [6.264, 3.735, 5.682], [0.999, 6.74, 5.243], [0.603, 8.663, 10.414], [7.687, 0.567, 0.973], [1.51, 3.055, 8.711], [3.726, 10.227, 8.368], [3.222, 3.121, 4.899], [6.38, 4.699, 7.996], [1.213, 9.731, 8.015], [1.824, 6.27, 0.375], [5.183, 3.18, 0.666], [6.824, 7.376, 5.413], [1.346, 4.601, 6.492], [5.06, 0.367, 2.885], [9.448, 6.45, 0.899], [3.508, 7.695, 2.106]], "Zr": [[10.285, 2.451, 7.549], [2.261, 9.775, 9.846], [1.009, 2.33, 4.561], [7.754, 7.611, 10.615], [1.17, 5.094, 9.456], [8.961, 0.09, 2.627], [2.186, 7.651, 3.84], [8.932, 4.431, 1.14], [8.376, 0.858, 9.732], [7.827, 10.341, 6.123], [7.432, 7.7, 3.345], [2.367, 6.504, 6.772], [6.245, 2.544, 7.448], [4.734, 9.414, 1.665], [7.498, 3.461, 4.035], [2.619, 10.513, 6.588], [5.702, 5.023, 1.55], [5.544, 9.44, 8.959], [1.914, 4.533, 1.996], [4.569, 1.366, 4.7], [10.218, 8.527, 8.465], [0.524, 2.188, 0.15], [0.061, 7.784, 1.474], [3.817, 2.231, 10.225], [8.297, 5.076, 8.496], [4.63, 4.687, 4.617], [6.135, 1.697, 1.738], [10.353, 5.228, 4.909]]}}, "structure_relaxed_by_dft": {"cubic_cell_side_angstrom": 10.677, "positions_angstrom": {"Al": [[3.396, 6.993, 0.484], [8.47, 7.175, 5.94]], "Hf": [[5.007, 8.271, 5.6], [1.503, 0.223, 2.543], [4.937, 5.882, 8.556], [2.847, 3.331, 7.123]], "O": [[2.778, 10.012, 1.341], [6.306, 9.297, 7.057], [0.262, 4.239, 0.684], [3.96, 1.587, 6.71], [1.593, 2.279, 2.246], [4.268, 7.448, 7.402], [10.071, 4.243, 8.757], [9.14, 0.729, 7.027], [10.6, 0.411, 1.232], [8.104, 2.803, 8.214], [9.026, 6.929, 9.038], [1.062, 4.182, 3.824], [6.224, 9.07, 0.264], [3.82, 6.665, 4.78], [6.33, 7.359, 9.05], [7.525, 5.164, 10.46], [10.494, 0.842, 3.799], [9.131, 2.562, 0.283], [4.633, 5.864, 10.632], [4.475, 3.102, 8.549], [4.859, 0.63, 0.35], [2.443, 0.633, 4.36], [5.444, 2.835, 3.471], [2.921, 5.38, 8.602], [8.916, 5.597, 6.539], [9.908, 3.145, 5.521], [1.343, 1.684, 6.533], [5.576, 8.546, 3.477], [4.047, 4.961, 6.594], [9.132, 4.461, 3.269], [8.815, 8.698, 1.833], [8.104, 9.649, 4.177], [9.108, 6.907, 4.301], [8.644, 9.475, 9.55], [2.527, 3.604, 0.237], [7.789, 1.578, 3.314], [2.533, 8.606, 5.749], [0.86, 8.99, 3.012], [0.907, 6.898, 8.21], [6.514, 1.226, 5.802], [1.026, 6.388, 2.71], [2.142, 1.02, 10.226], [7.212, 3.604, 1.914], [6.788, 6.831, 1.591], [6.512, 0.728, 8.743], [3.793, 8.426, 10.195], [9.104, 8.595, 6.72], [10.316, 1.213, 9.204], [4.429, 10.141, 5.459], [3.838, 4.905, 2.556], [6.334, 5.334, 3.588], [6.227, 3.718, 5.677], [0.992, 6.739, 5.242], [0.588, 8.672, 10.394], [7.675, 0.563, 0.957], [1.501, 3.062, 8.714], [3.719, 10.219, 8.359], [3.22, 3.116, 4.907], [6.376, 4.681, 7.972], [1.209, 9.733, 7.991], [1.805, 6.291, 0.379], [5.193, 3.176, 0.657], [6.819, 7.364, 5.415], [1.324, 4.601, 6.504], [5.061, 0.364, 2.898], [9.439, 6.434, 0.89], [3.508, 7.686, 2.1]], "Zr": [[10.269, 2.452, 7.541], [2.254, 9.763, 9.833], [1.008, 2.318, 4.558], [7.752, 7.613, 10.599], [1.15, 5.102, 9.449], [8.959, 0.082, 2.599], [2.184, 7.64, 3.843], [8.926, 4.425, 1.147], [8.354, 0.871, 9.702], [7.829, 10.325, 6.098], [7.424, 7.687, 3.342], [2.357, 6.512, 6.774], [6.212, 2.532, 7.446], [4.738, 9.408, 1.663], [7.498, 3.438, 4.043], [2.62, 10.512, 6.584], [5.705, 5.018, 1.543], [5.529, 9.404, 8.942], [1.916, 4.511, 2.006], [4.583, 1.367, 4.703], [10.201, 8.539, 8.445], [0.524, 2.184, 0.148], [0.082, 7.751, 1.458], [3.82, 2.233, 10.215], [8.274, 5.074, 8.49], [4.629, 4.688, 4.612], [6.134, 1.696, 1.743], [10.338, 5.221, 4.901]]}}, "run_times": ["melt and quench on the learned potential PET-MAD-S 1.6 (with VASP's single points, to correct its pressure), 6 runs (98 to 101 atoms): 5,197 to 9,145 s each on 4 vCPUs (AMD EPYC).", "r²SCAN+rVV10 relaxation in VASP, 6 runs (98 to 101 atoms): 273 to 505 s each on 16 vCPUs (AMD EPYC, Intel Xeon).", "r²SCAN response to a field in VASP, 4 runs (98 to 101 atoms): 923 to 2,390 s each on 16 vCPUs (AMD EPYC, Intel Xeon).", "r²SCAN+rVV10 force constants in VASP, 4 runs (98 to 101 atoms): 450 to 669 s each on 16 vCPUs (AMD EPYC).", "r²SCAN+rVV10 elastic constants in VASP, 6 runs (98 to 101 atoms): 580 to 1,474 s each on 16 vCPUs (AMD EPYC, Intel Xeon).", "HSE06 levels in VASP, 4 runs (98 to 101 atoms): 183 to 241 s each on 16 vCPUs (AMD EPYC, Intel Xeon).", "r²SCAN optical spectrum in VASP, 4 runs (98 to 101 atoms): 668 to 1,100 s each on 16 vCPUs (AMD EPYC)."]}